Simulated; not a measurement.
{"formula": "Hf2PtAl2", "space_group": "P4/mbm", "property": "Bader charges", "method": {"name": "r²SCAN, with Bader's analysis of the density", "program": "our DFT code", "known_error": "In our tests on over 100 crystals, our DFT code's and VASP's mean charges of an element differed by 0.01 e in the median, and by about 0.3 e at most, in perchlorates, where our DFT code's match a calculation with all the electrons."}, "notes": ["A Bader charge is not an oxidation state: in a salt it's usually smaller, and in an alloy it also counts how the atoms share the space.", "Our own script averages the atoms' charges, and gives any maximum of the density on a bond between two like atoms of a non-metal or metalloid to those atoms.", "Electrons between the atoms, as in an electride, count as an atom's unless the density has a maximum there.", "The values leave out spin–orbit coupling."], "caution": "Some of these results are doubtful; see the notes after them.", "structure": {"cell": {"a": 6.427, "c": 4.294}, "sites": [["Hf", "4g", 0.1685, 0.6685, 0], ["Pt", "2b", 0, 0, 0.5], ["Al", "4h", 0.3606, 0.8606, 0.5]], "relaxed_in": "r²SCAN", "starting_structure": "a calculated one from the Alexandria database"}, "values": {"mean_charges_e": {"Hf": 1.27, "Pt": -3.47, "Al": null}, "mean_basin_volumes_Å3": {"Hf": 16.0, "Pt": 32.3, "Al": 11.6}, "electrons_outside_the_atoms_per_formula_unit": null}, "ground_state": {"method": "r²SCAN", "program": "our DFT code", "energy_above_hull_meV_per_atom": 59, "magnetic_order": "none"}, "notes_on_the_results": {"notes": ["The density has maxima away from the nuclei, whose 0.30 electrons per formula unit belong to no atom.", "Some are so faint that a small change of the density could remove them. Al has +0.61 e with them and about +0.46 without, so its charge is not settled."]}, "run_times": {"this_property": ["Our DFT code, r²SCAN single point with Bader charges (10 atoms, 504 k-points): 52 s on 4 vCPUs (AMD EPYC)."]}}